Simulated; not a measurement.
{"material": "amorphous Al₈₃Hf₁₇ oxynitride with 28% N", "family": "amorphous high-κ oxides", "design": {"base": "Al", "second": "Hf", "second_percent": 17, "third": null, "third_percent": 0, "fourth": null, "fourth_percent": 0, "nitrogen": 28}, "nominal_atomic_percent": {"Al": 34.72, "Hf": 7.11, "N": 16.29, "O": 41.88}, "method": "One cell of this glass, which learned potentials quenched from the melt and DFT then relaxed. One cell's values scatter about the glass's. Springs kept the hot anions from pairing. So fast a quench leaves more disorder than a real glass has, and the composition may really crystallise or unmix. VASP then calculated the cells in r²SCAN+rVV10 at one k-point, without spin. A cell counts as relaxed if no force is over 0.15 eV/Å. A learned potential proposes how the ions follow a strain or a field, and directions in which it slides are pinned. That can leave one cell's modulus a fifth too high. The moduli are Voigt's averages, an upper bound. Neighbours are counted within 1.32 times the cation's usual distance to its three nearest anions, and their means are over the cations. The mean bond length averages each kind of bond's median. The formation energy is from the elements' crystals and molecules, whose runs had their own cutoff and k-meshes, with no correction. The electrons' responses are plain r²SCAN's. The spectrum is of independent electrons on a finer mesh, with the empty bands raised by HSE06's shift. Tauc's line is fitted where α is 30,000 to 200,000 per cm, and no gap is given where it ends well below the cells' lowest transitions. The index is at 633 nm, from ε∞ in a finite field, with that spectrum's dispersion.", "check_against_measurements": {"summary": "Against measurements on dense films and bulk glasses of oxides and oxynitrides, this method's mean error, and its root-mean-square error in a change, were: density 1% low and 5% (45 cases); Young's modulus 18% low and 21% (29 cases); index 1% high and 3% (34 cases); dielectric constant κ 3% low and 37% (76 cases); Tauc gap 13% low and 23% (31 cases, and 1 with no value). Over amorphous materials of all sorts, they were 1% high and 2% for 50 bond lengths, and 1% high and 13% for 53 coordination numbers. No formation energy or thermal conductivity was compared.", "properties": {"density": {"bar": "met", "least_change_taken_as_resolved": "12%"}, "Young's modulus": {"bar": "missed, with an error in a change of 21% (23% among films), against a bar of 11% and 64% for predicting no change", "least_change_taken_as_resolved": "26%"}, "refractive index": {"bar": "missed, with an error in a change of 4.1% among films, against a bar of 3.5% and 19% for predicting no change", "least_change_taken_as_resolved": "7%"}, "dielectric constant κ": {"bar": "missed, with an error in a change of 37% (45% among films), against a bar of 15% and 90% for predicting no change", "least_change_taken_as_resolved": "57%"}, "Tauc gap": {"bar": "missed, with an error in a change of 23%, against a bar of 9% and 39% for predicting no change", "least_change_taken_as_resolved": "26%"}, "mean bond length": {"bar": "missed, with an error in a change of 2.7% among films, against a bar of 2% and 22% for predicting no change", "least_change_taken_as_resolved": "4%"}, "mean coordination number": {"bar": "missed, with an error in a change of 13% (15% among films), against a bar of 10% and 69% for predicting no change", "least_change_taken_as_resolved": "17%"}}}, "atoms_in_the_cell": {"Al": 34, "Hf": 7, "N": 16, "O": 41}, "density_g_per_cm3": 4.625, "youngs_modulus_gpa": 186.316, "mean_coordination": 4.634, "mean_bond_length_angstrom": 1.9, "formation_energy_ev_per_atom": -2.72, "bulk_modulus_gpa": 143.561, "shear_modulus_gpa": 72.57, "failures": [], "structure_from_the_learned_potential": {"cubic_cell_side_angstrom": 10.304, "positions_angstrom": {"Al": [[9.487, 6.49, 3.649], [9.902, 9.245, 2.02], [6.018, 4.893, 10.047], [7.17, 4.408, 2.36], [9.569, 3.69, 6.666], [2.58, 9.499, 0.269], [5.302, 9.156, 1.893], [0.008, 3.494, 3.555], [3.216, 3.327, 7.91], [1.016, 6.268, 1.762], [8.39, 3.122, 9.711], [7.634, 0.272, 10.069], [0.346, 4.369, 9.57], [5.107, 7.31, 6.317], [5.113, 8.649, 9.2], [1.784, 9.324, 5.455], [3.367, 3.85, 0.028], [7.317, 2.676, 4.506], [4.884, 4.566, 5.453], [1.257, 1.939, 6.035], [0.033, 1.509, 1.204], [8.91, 0.833, 7.699], [7.499, 0.253, 2.677], [4.217, 3.263, 3.068], [10.199, 6.912, 6.423], [6.534, 9.996, 5.681], [6.662, 2.798, 7.496], [6.725, 7.28, 4.078], [3.622, 0.303, 7.547], [9.129, 9.221, 5.092], [4.398, 6.497, 1.331], [7.896, 8.647, 7.819], [5.004, 1.515, 5.119], [3.308, 7.508, 3.657]], "Hf": [[2.286, 0.635, 2.934], [2.058, 5.274, 5.461], [4.632, 1.259, 0.42], [7.266, 7.2, 1.172], [10.251, 8.087, 9.58], [2.802, 6.405, 8.713], [7.869, 5.774, 7.787]], "N": [[4.162, 5.463, 10.058], [1.985, 7.966, 9.757], [0.728, 3.572, 5.337], [2.049, 4.125, 9.074], [3.602, 2.782, 1.469], [1.02, 10.21, 1.209], [3.913, 10.166, 9.298], [6.628, 0.961, 4.294], [6.304, 0.452, 1.165], [9.211, 4.233, 8.461], [7.818, 6.097, 2.862], [8.144, 9.932, 6.486], [5.341, 7.905, 0.542], [7.608, 1.729, 8.752], [9.266, 7.385, 8.004], [3.699, 10.087, 1.699]], "O": [[0.784, 2.171, 2.67], [3.443, 6.92, 5.312], [8.748, 0.704, 1.277], [6.772, 9.331, 9.021], [5.812, 8.504, 5.171], [6.375, 4.357, 8.276], [9.068, 5.417, 6.166], [9.279, 9.942, 9.002], [4.35, 7.512, 7.961], [8.462, 7.622, 4.755], [9.166, 9.988, 3.493], [5.458, 2.969, 6.061], [0.145, 7.622, 2.531], [6.726, 7.404, 7.288], [1.355, 0.652, 4.886], [8.512, 3.286, 3.358], [8.869, 8.398, 0.75], [10.004, 2.914, 0.221], [5.929, 5.942, 5.353], [4.373, 2.734, 9.139], [2.734, 6.521, 2.2], [1.397, 6.186, 7.194], [7.214, 3.677, 0.622], [2.777, 1.864, 7.022], [2.787, 9.368, 6.783], [5.149, 0.469, 6.55], [5.984, 3.568, 3.546], [2.43, 9.014, 3.834], [0.619, 6.448, 4.795], [7.937, 2.969, 6.166], [0.22, 5.051, 2.775], [3.642, 4.677, 6.823], [3.734, 1.78, 4.007], [5.799, 5.385, 1.574], [4.908, 7.501, 2.984], [10.188, 1.867, 7.13], [3.591, 4.456, 4.213], [0.261, 8.665, 5.919], [0.363, 5.963, 0.137], [7.353, 6.13, 9.808], [6.944, 8.784, 2.713]]}}, "structure_relaxed_by_dft": {"cubic_cell_side_angstrom": 10.304, "positions_angstrom": {"Al": [[9.489, 6.5, 3.65], [9.886, 9.256, 2.004], [6.023, 4.896, 10.047], [7.171, 4.41, 2.361], [9.565, 3.699, 6.658], [2.582, 9.488, 0.272], [5.298, 9.15, 1.891], [0.007, 3.494, 3.547], [3.218, 3.322, 7.913], [1.022, 6.274, 1.762], [8.39, 3.133, 9.704], [7.629, 0.275, 10.07], [0.34, 4.376, 9.561], [5.122, 7.323, 6.324], [5.115, 8.65, 9.2], [1.787, 9.319, 5.445], [3.364, 3.841, 0.028], [7.318, 2.678, 4.501], [4.878, 4.58, 5.489], [1.254, 1.935, 6.032], [0.03, 1.509, 1.192], [8.914, 0.838, 7.701], [7.491, 0.255, 2.677], [4.216, 3.264, 3.081], [10.203, 6.912, 6.428], [6.534, 9.994, 5.683], [6.66, 2.8, 7.497], [6.725, 7.284, 4.073], [3.621, 0.31, 7.551], [9.136, 9.225, 5.094], [4.397, 6.49, 1.328], [7.921, 8.669, 7.845], [5.003, 1.52, 5.133], [3.332, 7.503, 3.662]], "Hf": [[2.282, 0.639, 2.938], [2.052, 5.28, 5.461], [4.629, 1.256, 0.436], [7.246, 7.199, 1.176], [10.256, 8.057, 9.593], [2.822, 6.381, 8.705], [7.848, 5.786, 7.759]], "N": [[4.168, 5.453, 10.053], [1.998, 7.945, 9.761], [0.725, 3.569, 5.328], [2.048, 4.127, 9.072], [3.597, 2.786, 1.478], [1.021, 10.214, 1.189], [3.907, 10.164, 9.303], [6.622, 0.962, 4.3], [6.302, 0.441, 1.163], [9.202, 4.244, 8.447], [7.824, 6.095, 2.866], [8.15, 9.945, 6.485], [5.317, 7.902, 0.537], [7.606, 1.735, 8.749], [9.272, 7.38, 8.001], [3.698, 10.074, 1.707]], "O": [[0.775, 2.162, 2.666], [3.465, 6.909, 5.316], [8.752, 0.688, 1.272], [6.77, 9.334, 9.035], [5.805, 8.508, 5.161], [6.371, 4.36, 8.28], [9.071, 5.425, 6.154], [9.258, 9.924, 8.987], [4.357, 7.509, 7.962], [8.462, 7.634, 4.747], [9.154, 9.986, 3.492], [5.445, 2.974, 6.078], [0.145, 7.631, 2.518], [6.734, 7.446, 7.289], [1.348, 0.647, 4.878], [8.515, 3.287, 3.355], [8.852, 8.392, 0.745], [10.006, 2.909, 0.202], [5.951, 5.939, 5.388], [4.366, 2.724, 9.147], [2.74, 6.521, 2.21], [1.395, 6.174, 7.197], [7.224, 3.687, 0.623], [2.775, 1.869, 7.014], [2.788, 9.379, 6.775], [5.154, 0.469, 6.561], [5.985, 3.564, 3.541], [2.453, 9.009, 3.836], [0.628, 6.46, 4.791], [7.929, 2.974, 6.161], [0.236, 5.053, 2.775], [3.637, 4.695, 6.85], [3.738, 1.766, 4.004], [5.81, 5.393, 1.566], [4.935, 7.464, 2.986], [10.19, 1.871, 7.132], [3.592, 4.44, 4.242], [0.264, 8.66, 5.916], [0.338, 5.965, 0.142], [7.348, 6.146, 9.794], [6.937, 8.784, 2.709]]}}, "run_times": ["melt and quench on the learned potential PET-MAD-S 1.6 (with VASP's single points, to correct its pressure), 6 runs (98 atoms): 2,762 to 4,802 s each on 4 vCPUs (AMD EPYC, Intel Xeon).", "r²SCAN+rVV10 relaxation in VASP, 6 runs (98 atoms): 204 to 632 s each on 16 vCPUs (AMD EPYC, Intel Xeon).", "r²SCAN response to a field in VASP, 4 runs (98 atoms): 927 to 2,098 s each on 16 vCPUs (AMD EPYC).", "r²SCAN+rVV10 force constants in VASP, 4 runs (98 atoms): 449 to 868 s each on 16 vCPUs (AMD EPYC).", "r²SCAN+rVV10 elastic constants in VASP, 6 runs (98 atoms): 672 to 856 s each on 16 vCPUs (AMD EPYC, Intel Xeon).", "HSE06 levels in VASP, 4 runs (98 atoms): 122 to 303 s each on 16 vCPUs (AMD EPYC, Intel Xeon).", "r²SCAN optical spectrum in VASP, 4 runs (98 atoms): 429 to 841 s each on 16 vCPUs (AMD EPYC)."]}